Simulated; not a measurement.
{"formula": "Li3NiCoMnO6", "space_group": "C2", "property": "relaxed structure and ground state", "method": {"name": "rev-vdW-DF2", "program": "VASP 6.6.1", "in_general": "The crystal is relaxed with density functional theory in VASP, a plane-wave PAW code, using rev-vdW-DF2, a nonlocal van der Waals functional, with spin. DFT starts from a learned potential's guess (PET-MAD or PET-OMat) where that lies near the starting structure, and from the starting structure too where the guess goes far. A few collinear magnetic orders are tried wherever a moment survives, and the relaxation keeps the starting symmetry unless such an order lowers it. All this is at 0 K, for perfectly ordered crystals, without zero-point energy, spin–orbit coupling or a Hubbard U. VASP gives the energies, forces and stresses, and our own optimiser moves the atoms and the cell, with the stress corrected for the finite cutoff.", "caveats": ["This functional's exchange is a GGA's, which makes a magnetic insulator's gap far too narrow, or closes it. In our test rev-vdW-DF2 gave NiCl₂ 1.0 eV, where HSE06 gave 4.2.", "The real crystal has Ni, Co and Mn mixed on one site. This is an ordered model of it."]}, "notes": ["This functional's exchange is a GGA's, which makes a magnetic insulator's gap far too narrow, or closes it. In our test rev-vdW-DF2 gave NiCl₂ 1.0 eV, where HSE06 gave 4.2."], "caution": "Some of these results are doubtful; see the notes after them.", "structure": {"cell": {"a": 4.968, "b": 8.601, "c": 4.997, "beta": 109.47}, "sites": [["Li", "2a", 0, 0, 0], ["Li", "2a", 0, 0.3294, 0], ["Li", "2a", 0, 0.6707, 0], ["Ni", "2b", 0, 0.1657, 0.5], ["Co", "2b", 0, 0.8326, 0.5], ["Mn", "2b", 0, 0.4991, 0.5], ["O", "4c", 0.225, 0.6648, 0.7268], ["O", "4c", 0.2483, 0.4909, 0.2768], ["O", "4c", 0.2487, 0.3418, 0.7238]], "relaxed_in": "rev-vdW-DF2", "starting_structure": "a calculated one from the Materials Project", "before_relaxation": {"space_group": "C2", "cell": {"a": 5.041, "b": 8.854, "c": 5.12, "beta": 108.85}, "sites": [["Li", "2a", 0, 0, 0], ["Li", "2a", 0, 0.3322, 0], ["Li", "2a", 0, 0.6652, 0], ["Ni", "2b", 0, 0.1656, 0.5], ["Co", "2b", 0, 0.8304, 0.5], ["Mn", "2b", 0, 0.4996, 0.5], ["O", "4c", 0.2273, 0.658, 0.7309], ["O", "4c", 0.2406, 0.496, 0.2742], ["O", "4c", 0.2451, 0.3435, 0.7255]]}}, "values": {"volume_Å3_per_atom": 8.39, "density_g_per_cm3": 4.77, "formation_energy_eV_per_atom": -1.738, "band_gap_eV": 0.75, "least_direct_gap_eV": 0.77, "magnetic_order": "ferrimagnetic", "net_spin_moment_μB_per_formula_unit": 1.0, "largest_atomic_spin_moment_μB": 2.41}, "notes_on_the_results": {"notes": ["Relaxed Li₃NiCoMnO₆: space group C2, 12 atoms in the primitive cell, 8.39 Å³ per atom, 4.77 g/cm³", "Neighbours: Li1, Li2 and Li3 have 6 O at 2.03 to 2.17 Å [LiO₆ octahedron, angles 83 to 97°]. Ni has 6 O (2 at 2.03, 2 at 2.04 and 2 at 2.05 Å) [NiO₆ octahedron, angles 84 to 96°]. Co has 6 O (2 at 1.93 and 4 at 1.94 Å) [CoO₆ octahedron, angles 83 to 93°]. Mn has 6 O (4 at 1.92 and 2 at 1.93 Å) [MnO₆ octahedron, angles 84 to 93°]. O1, O2 and O3 have 1 Mn at 1.92 to 1.93 Å, 1 Co at 1.93 to 1.94 Å, 3 Li at 2.03 to 2.17 Å and 1 Ni at 2.03 to 2.05 Å. The shortest Li–Li distance is 2.83 Å, Li–Co 2.86 Å, Ni–Co 2.86 Å, Co–Mn 2.87 Å, Ni–Mn 2.87 Å, Li–Ni 2.87 Å and Li–Mn 2.88 Å.", "Formation energy: −1.738 eV per atom, from bcc Li (space group Im-3m), ferromagnetic fcc Ni (space group Fm-3m), ferromagnetic hcp Co (space group P6_3/mmc), antiferromagnetic γ-Mn (space group I4/mmm, not its usual form) and O₂ molecules.", "Magnetism: undecided, since the lowest states are too close to rank with confidence. One has opposed spins and no net moment, and the results here are for another, which is ferrimagnetic, with a net moment of 1.00 μB per formula unit (μ₀M = 0.116 T). Spins are opposed in all of the Mn–Ni pairs at 2.87 Å. The moments within atomic spheres, whose radii are about 0.4 of each atom's shortest bond and so grow with it, are Ni −1.42, Mn 2.41, O1 −0.05, O2 −0.05, O3 −0.05 μB.", "No state is clearly lower than this one, of those found from 18 collinear starts. On the structure relaxed from parallel spins, rougher runs with fewer k-points give the states these energies in meV per Ni or Mn atom, by the share of pairs that are opposed: 2/3 of Mn–Ni at 2.86 Å, half at 5.01 Å and all of Ni–Ni at 5.01 Å, −10.0; 2/3 of Mn–Ni at 2.86 Å, half at 5.01 Å and none of Ni–Ni at 5.01 Å, −9.5; 2/3 of Mn–Ni at 2.86 Å, all at 5.01 Å and none of Ni–Ni at 5.01 Å, −9.3; all of Mn–Ni at 2.86 Å, none at 5.01 Å and all of Ni–Ni at 5.01 Å, −8.3; this order (all of Mn–Ni at 2.86 Å, all at 5.01 Å and none of Ni–Ni at 5.01 Å), −7.9; parallel, 0. With each relaxed and with the full k-points, this state lies 11.6 meV per Ni or Mn atom below parallel spins. The order that is lowest in the list has no final run to set against this one, so the pattern of the opposed spins is in doubt. The gap depends on the order: in rev-vdW-DF2 and on the same k-points, the other state, with opposed spins and no net moment, has a gap that is 0.11 eV wider. The list leaves out further states, from −9.2 up.", "Band gap (rev-vdW-DF2): 0.75 eV, indirect, from the zone-boundary point k = (0, 1, 0) to a point near k = (0.33, 1, −0.17). Both edges belong to the minority spin. The least direct gap within one spin is 0.77 eV, at a point near k = (0.35, 1, −0.31). Here k is in the reciprocal axes of the conventional cell."], "on_the_method": {"caveats": ["The order that is lowest in the list has no final run to set against this one, so the pattern of the opposed spins is in doubt."]}}, "run_times": {"this_calculation": ["VASP, rev-vdW-DF2 single point, 15 runs (12 atoms): from 58 s (84 k-points, light settings) to 4.7 min (5×5×5 k-mesh, spin-polarised, light settings) on 16 vCPUs, summing to 32 min.", "VASP, rev-vdW-DF2 single point, 12 runs (24 atoms, spin-polarised): from 1.8 min (64 k-points, light settings) to 39 min (75 k-points, light settings) on 32 vCPUs, summing to 67 min.", "The learned potential PET-OMat, finite-difference Hessian to precondition DFT's relaxation, 3 runs: from 9 s (12 atoms) to 10 s (24 atoms) on 4 vCPUs (AMD EPYC), summing to 28 s.", "VASP, rev-vdW-DF2 relaxation, 2 runs (12 atoms, 96 k-points, spin-polarised): 3.3 min (3 steps) and 5.1 min (4 steps) on 16 vCPUs.", "VASP, rev-vdW-DF2 relaxation (24 atoms, 48 k-points, spin-polarised, 4 steps): 9.5 min on 32 vCPUs (AMD EPYC).", "VASP, rev-vdW-DF2 single point with band energies (12 atoms, 6×6×6 k-mesh, bands at 430 k-points, spin-polarised): 8.2 min on 16 vCPUs (AMD EPYC).", "Together these used 54 vCPU-hours."]}}